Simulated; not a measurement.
{"formula": "GaAl2As3", "space_group": "Cc", "property": "vacancy", "of": {"defect": "Al vacancy", "site": ["Al", "4a", 0.0001, 0.2499, 0.4999], "charge": 0}, "method": {"name": "r²SCAN supercell, relaxed in a fixed cell", "program": "dft", "known_error": "In 25 pure metals the vacancy's energy was 0.3 eV from the measured one on average and up to 1.1 eV off, and five vacancies other than O's in compounds with a gap were 0.2 to 1.1 eV too low; no alloy or metallic compound was checked, and of magnetic compounds only two oxides, whose O vacancies were 0.3 and 0.9 eV too high."}, "notes": ["It is in a supercell of 60 atoms that repeats every 11.3 Å.", "In the compound the chemical potential of Al is at most its element's, and wherever it is lower, the vacancy costs less by as much.", "Only the neutral defect was calculated, though in a crystal with a gap a charged one may cost less.", "An element's sites are numbered in the order in which the structure lists them.", "The remaining notes are on the crystal's structure and ground state.", "The gap in r²SCAN is typically 20 to 30% too narrow, by our tests."], "structure": {"cell": {"a": 6.948, "b": 12.043, "c": 6.948, "beta": 109.41}, "sites": [["Ga", "4a", 0, 0.0831, 0], ["Al", "4a", 0.0001, 0.2499, 0.4999], ["Al", "4a", 0.4993, 0.0834, 0.4999], ["As", "4a", 0.3745, 0.4166, 0.1248], ["As", "4a", 0.3749, 0.2501, 0.6251], ["As", "4a", 0.3752, 0.0834, 0.125]], "relaxed_in": "r²SCAN", "starting_structure": "a calculated one from the Alexandria database"}, "values": {"formation_energy_with_its_atom_put_in_its_element_eV": 4.48, "the_same_with_no_atom_moved_eV": 4.53, "element_as": "fcc Al (space group Fm-3m)", "change_of_net_moment_muB": 3.0}, "ground_state": {"method": "r²SCAN", "program": "dft", "energy_above_hull_meV_per_atom": 3, "magnetic_order": "none"}, "notes_on_the_results": {"notes": ["Of the sites that DFT relaxed, the cheapest is Al1.", "Relaxing moves the nearest atoms: 4 As by 0.08 Å inwards on average.", "The crystal's gap in r²SCAN is 1.79 eV, and the vacancy leaves 3.0 empty states in it, about 0.4 eV above the valence band (from 0.2 to 0.7 eV in this cell).", "A learned potential (PET-OMat) gave DFT its first guesses, and found no other low minimum by pushing the atoms around this vacancy. 16 further starting structures for DFT had a new bond between two of the vacancy's anions, or one anion moved into the empty site. Those gave no clearly lower form. Also relaxed: Al2 from its first guess, 0.01 eV higher (its largest move is As's 0.16 Å); Al1 from a starting structure with an anion in the empty site, 0.46 eV higher (its largest move is As's 2.32 Å, its shortest new contact is As–As at 2.50 Å and its highest filled level lies about 0.7 eV above the valence band); Al2 from a starting structure with an anion in the empty site, 0.48 eV higher (its largest move is As's 2.29 Å, its shortest new contact is As–As at 2.50 Å and its highest filled level lies about 0.7 eV above the valence band); Al1 from a starting structure with an anion in the empty site, 0.60 eV higher; Al2 from a starting structure with an anion in the empty site, 0.60 eV higher; Al2 from a starting structure with an anion in the empty site, 0.65 eV higher; Al1 from a starting structure with an anion in the empty site, 0.65 eV higher; Al1 from a starting structure with an anion in the empty site, 0.68 eV higher."]}, "run_times": {"this_property": ["The learned potential PET-OMat, relaxations of a supercell with a vacancy (59 atoms, 2 defect positions): 28 s on 16 vCPUs (Intel Xeon).", "r²SCAN relaxation in a fixed cell, 37 runs (6 k-points): from 28 s (59 atoms, spin-polarised, 2 steps) to 3.5 min (59 atoms, spin-polarised, 8 steps) on 16 vCPUs, summing to 60 min.", "r²SCAN single point, 60 runs (59 atoms, spin-polarised): from 22 s to 3.0 min (both of those: 6 k-points) on 16 vCPUs, summing to 69 min.", "r²SCAN single point, 2 runs (12 atoms): 7 s (30 k-points) and 10 s (75 k-points) on 4 vCPUs (Intel Xeon 6975P-C).", "Together these used 34 vCPU-hours.", "Its runs, timed or not, include those on the perfect crystal, but not any shared ones behind its element's energy."]}}